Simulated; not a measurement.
{"formula": "SrZnSn3", "space_group": "I4mm", "property": "orbital make-up of the electronic states", "method": {"name": "r²SCAN, with Löwdin's projections of the states", "program": "our DFT code", "known_error": "In our tests on 61 crystals, our DFT code and VASP agreed within 0.05 eV on a centre and 1 point on a share nine times in ten, but another choice of orbitals often changes a share by 10 to 60% of itself, and typically moves a centre by 0.1 eV, or by 0.3 for an early metal's d and 0.7 for a metal's p."}, "notes": ["Our DFT code projects the states on free atoms' orbitals, made orthogonal by Löwdin's method, and our own script averages over energy, so counts and shares are approximate.", "A shell's centre is the mean energy of the middle 80% of its filled states, over all its element's atoms, and its marks are the means around their 10% and 90% points. Its count includes its share of the bonds, so a formally empty shell has one too.", "In our tests against measurement (in arXiv:1505.05245 and arXiv:2007.11150), r²SCAN put the d states of Zn and Cd 1.6 to 3.2 eV too high.", "Energies are from the Fermi level, and states are counted down to −17 eV. A shell may have gaps between its marks, so its centre is a mean and needn't be a level. Weight in a distant band can pull a mark far out, and the centre too.", "Densities of states are of both spins, and are converged to about 5%, except beside narrow peaks and in dips. Those at the Fermi level are averaged over about 0.1 eV, so beside a steep edge they take in its tail.", "The rest of the states lies in shells that aren't named, such as most elements' outer s, or in no orbital, as between the atoms. Most metals' empty p shells aren't projected on, so their neighbours' counts and shares take in part of that weight.", "The empty d shell of Sr is projected on for the shares, and not for the counts.", "The d shell of Sr is wide enough to take in part of the neighbours' states, so its weight at the Fermi level can be too high.", "These states are calculated without spin–orbit coupling, which would split Sn 5p.", "The remaining notes are on the crystal's structure and ground state.", "r²SCAN puts grey tin, the reference for Sn, about 0.1 eV per atom too far below white tin, the metal (against the real difference in Mehl et al., arXiv:2010.07168). So a metal's formation energy can be about 0.1 eV too high for each Sn atom, as our fit to measured intermetallics also finds, with a wide scatter. That changes its energy above the hull only where elemental Sn is a competing phase."], "structure": {"cell": {"a": 5.137, "c": 10.516}, "sites": [["Sr", "2a", 0, 0, 0], ["Zn", "2a", 0, 0, 0.351], ["Sn", "2a", 0, 0, 0.6026], ["Sn", "4b", 0, 0.5, 0.2501]], "relaxed_in": "r²SCAN", "starting_structure": "a calculated one from the Alexandria database"}, "values": {"filled_shells": {"Zn 3d": {"electrons_per_atom": 10.0, "centre_eV": -7.82, "lower_mark_eV": -8.1, "upper_mark_eV": -7.5}, "Sn 5s": {"electrons_per_atom": 1.6, "centre_eV": -7.29, "lower_mark_eV": -10.1, "upper_mark_eV": -2.4}, "Sn 5p": {"electrons_per_atom": 3.1, "centre_eV": -3.0, "lower_mark_eV": -7.5, "upper_mark_eV": -0.7}}, "states_at_the_fermi_level_per_eV_per_atom": 0.35, "mean_states_per_eV_per_atom_in_ranges_from_the_fermi_level": {"−1.5 to 0 eV": 0.39, "−0.3 to 0 eV": 0.34, "0 to 0.3 eV": 0.35, "0 to 1.5 eV": 0.45}, "shares_at_the_fermi_level_percent": {"Sn 5p": 65, "Sr 4d": 13, "Sn 5s": 10, "Zn 3d": 1, "the rest": 12}, "states_at_the_fermi_level_per_eV_per_atom_of_its_element": {"Sr 4d": 0.22, "Zn 3d": 0.012, "Sn 5s": 0.058, "Sn 5p": 0.38}}, "ground_state": {"method": "r²SCAN", "program": "our DFT code", "energy_above_hull_meV_per_atom": 89, "magnetic_order": "none"}, "notes_on_the_results": {"notes": ["Within 1.5 eV of the Fermi level the density of states, per eV and atom and averaged over about 0.1 eV, is highest (0.76) at the upper end of that range. Within 1.5 eV of the Fermi level it is lowest (0.31) at −0.35 eV."]}, "run_times": {"this_property": ["Our DFT code, r²SCAN single point with density of states, 2 runs (5 atoms, 8×8×8 k-mesh, 14×14×14 k-mesh for the density of states): 54 to 98 s each on 4 vCPUs.", "Of these, the runs added for the analysis of the shells (methods run: r²SCAN) used 6.5 vCPU-minutes.", "Of these, the runs added for the analysis of the Fermi level (methods run: r²SCAN) used 3.6 vCPU-minutes.", "A calculation may also rest on runs that weren't added for it."]}}